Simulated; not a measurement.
{"formula": "La2NiCoO6", "space_group": "R-3", "property": "phonon spectrum", "method": {"name": "harmonic phonons by finite displacements in r²SCAN+U", "program": "The DFT code for the forces and phonopy 4.13 for the interpolation, with our own scripts for the force constants and sums", "known_error": "In our tests of r²SCAN on magnetic insulators, mostly with a U, the highest optical frequency at Γ, without any longitudinal shift, was typically 1% from the measured one and at worst 35% (17 crystals), and the entropy, which lacks the spins' part, up to 22% too low (4)."}, "notes": ["The force constants are from frozen waves at 4 distinct wavevectors, on a superlattice that is at least 10 Å across.", "The LO–TO splitting is from Born charges and ε∞ found by perturbation theory with PBEsol+U, on the crystal as relaxed in PBEsol+U, with a U of 3.32 eV on Co and 6.2 eV on Ni, so the longitudinal modes and the highest frequency are less sure than the rest.", "The optical frequencies at Γ are without the shift of the longitudinal modes.", "The sums over the modes are given whether or not the crystal survives to each temperature, and leave out anharmonicity, thermal expansion and the spins' part.", "An instability between the calculated wavevectors could be missed, as could a weak one to a uniform strain.", "The Debye temperature is that of a Debye spectrum with the same mean frequency, and can lie far from the usual one, which rests on the sound waves.", "The dispersion's lines are in the reciprocal axes of the conventional cell, and run from Γ up to the wave that doubles the primitive cell. A point with * is interpolated, which is least sure for the lowest branches, and can make a real mode imaginary. At ζ = 0 the longitudinal modes have their shift for that direction.", "Wavevectors q are in the reciprocal axes of the conventional cell.", "The remaining notes are on the crystal's structure and ground state.", "In our tests on oxides, the gap in r²SCAN with a U missed measured ones by 0.5 eV on average, and was about as often too wide as too narrow.", "r²SCAN+U can choose the wrong magnetic order, or give one to a crystal that really has none."], "values": {"has_imaginary_modes": false, "highest_frequency_cm-1": 644, "optical_frequencies_at_gamma_cm-1": [74, 74, 126, 139, 165, 165, 165, 165, 260, 260, 261, 276, 306, 306, 364, 377, 402, 421, 421, 421, 421, 465, 465, 537, 550, 584, 584], "highest_longitudinal_frequency_at_gamma_cm-1": 644, "frequencies_at_zone_boundary_cm-1": {"q = (0, 1/2, 1)": [71, 83, 96, 120, 131, 133, 176, 180, 182, 220, 231, 241, 268, 286, 304, 314, 320, 331, 367, 389, 397, 433, 453, 486, 486, 528, 540, 557, 570, 580], "q = (1/2, 0, 1/2)": [78, 89, 108, 110, 120, 125, 156, 165, 174, 196, 235, 248, 257, 262, 263, 316, 318, 345, 370, 393, 402, 416, 484, 494, 500, 512, 518, 536, 572, 634], "q = (0, 0, 3/2)": [100, 100, 112, 112, 123, 129, 193, 193, 203, 203, 239, 255, 270, 270, 299, 312, 312, 348, 397, 397, 422, 422, 433, 445, 510, 510, 532, 532, 561, 619]}, "dispersion_cm-1": {"(ζ, 0, 0)": {"ζ = 0": [0, 0, 0, 74, 74, 126, 139, 165, 165, 165, 199, 260, 261, 266, 276, 306, 331, 364, 377, 402, 421, 421, 421, 465, 465, 468, 537, 550, 584, 644], "ζ = 3/4*": [82, 86, 108, 116, 130, 134, 174, 176, 185, 202, 216, 255, 263, 279, 287, 307, 321, 362, 376, 389, 407, 418, 460, 471, 481, 509, 532, 557, 573, 609], "ζ = 3/2": [71, 83, 96, 120, 131, 133, 176, 180, 182, 220, 231, 241, 268, 286, 304, 314, 320, 331, 367, 389, 397, 433, 453, 486, 486, 528, 540, 557, 570, 580]}, "(ζ, ζ, 0)": {"ζ = 0": [0, 0, 0, 74, 74, 126, 139, 165, 165, 165, 199, 260, 261, 266, 276, 306, 331, 364, 377, 402, 421, 421, 421, 465, 465, 468, 537, 550, 584, 644], "ζ = 1/3*": [75, 91, 94, 110, 123, 137, 170, 183, 187, 210, 230, 234, 255, 264, 301, 303, 315, 346, 376, 393, 402, 423, 481, 483, 488, 502, 535, 555, 576, 606], "ζ = 1/2": [71, 83, 96, 120, 131, 133, 176, 180, 182, 220, 231, 241, 268, 286, 304, 314, 320, 331, 367, 389, 397, 433, 453, 486, 486, 528, 540, 557, 570, 580]}, "(0, 0, ζ)": {"ζ = 0": [0, 0, 0, 74, 74, 126, 165, 165, 165, 165, 191, 260, 260, 261, 306, 306, 308, 364, 395, 407, 421, 421, 421, 421, 465, 465, 537, 584, 584, 621], "ζ = 3/4*": [61, 61, 113, 113, 113, 121, 172, 172, 183, 183, 190, 270, 271, 271, 301, 303, 303, 364, 408, 408, 411, 422, 422, 425, 481, 481, 549, 566, 566, 620], "ζ = 3/2": [100, 100, 112, 112, 123, 129, 193, 193, 203, 203, 239, 255, 270, 270, 299, 312, 312, 348, 397, 397, 422, 422, 433, 445, 510, 510, 532, 532, 561, 619]}}, "density_of_states": {"bin_width_cm-1": 40, "percent_of_modes": [0, 4, 10, 8, 11, 6, 9, 10, 4, 8, 6, 6, 7, 6, 5, 2, 0]}, "mean_frequency_cm-1": 314, "mean_frequency_by_element_cm-1": {"La": 128, "Ni": 255, "Co": 336, "O": 381}, "debye_temperature_of_the_mean_frequency_K": 602, "widest_gap_cm-1": 0, "zero_point_energy_meV_per_atom": 58.3, "vibrational_free_energy_meV_per_atom": {"50 K": 58, "100 K": 56, "200 K": 46, "298 K": 28, "600 K": -65, "1000 K": -245}, "vibrational_entropy_J_per_K_mol_atoms": {"50 K": 1.4, "100 K": 5.4, "200 K": 14.0, "298 K": 21.4, "600 K": 36.9, "1000 K": 49.2}, "isochoric_heat_capacity_J_per_K_mol_atoms": {"50 K": 3.2, "100 K": 8.7, "200 K": 16.4, "298 K": 20.2, "600 K": 23.5, "1000 K": 24.4}, "isochoric_specific_heat_at_298_K_J_per_g_K": 0.41, "mean_on_site_force_constant_N_per_m": {"La": 167, "Ni": 249, "Co": 457, "O": 156}, "rms_displacement_along_one_axis_at_298_K_Å": {"La": 0.072, "Ni": 0.06, "Co": 0.054, "O": 0.089}, "rms_displacement_along_one_axis_at_0_K_Å": {"La": 0.033, "Ni": 0.036, "Co": 0.033, "O": 0.059}, "rms_displacement_by_axis_at_298_K_Å": {"La": {"c": 0.071, "perpendicular to c": 0.072}, "Ni": {"c": 0.059, "perpendicular to c": 0.061}, "Co": {"c": 0.054, "perpendicular to c": 0.054}, "O": {"c": 0.094, "perpendicular to c": 0.086}}}, "structure": {"cell": {"a": 5.495, "c": 13.142}, "sites": [["La", "6c", 0, 0, 0.2503], ["Ni", "3a", 0, 0, 0], ["Co", "3b", 0, 0, 0.5], ["O", "18f", 0.0114, 0.4486, 0.2488]], "relaxed_in": "r²SCAN+U (U = 2.4 eV on Ni and 2.3 eV on Co)", "starting_structure": "a calculated one from the Materials Project"}, "ground_state": {"method": "r²SCAN+U", "program": "dft", "energy_above_hull_meV_per_atom": 0, "magnetic_order": "ferromagnetic"}, "notes_on_the_results": {"notes": ["The zone's boundary is listed only where a wave doubles the cell. The softest mode there has 78% of its kinetic energy on La and 22% on O. O moves furthest.", "The spectrum has no gap wider than 6 cm⁻¹.", "The forces are those of its calculated ferromagnetic order at 0 K."]}, "run_times": {"this_property": ["r²SCAN+U single point, 51 runs (spin-polarised): from 14 s (10 atoms, 8×8×8 k-mesh) to 2.9 min (20 atoms, 256 k-points) on 16 vCPUs (AMD EPYC), summing to 74 min.", "PBEsol+U single point, 5 runs (10 atoms, spin-polarised): from 7 s (50 k-points, light settings) to 21 s (7×7×7 k-mesh) on 4 vCPUs (AMD EPYC), summing to 55 s.", "PBEsol+U search for the lowest filling of the orbitals, 2 runs (10 atoms, 3×3×3 k-mesh, spin-polarised, light settings): 5 to 40 s each on 4 vCPUs (AMD EPYC).", "PBEsol+U relaxation (10 atoms, 98 k-points, spin-polarised, 6 steps): 21 s on 4 vCPUs (AMD EPYC).", "PBEsol+U single point with band energies (10 atoms, 7×7×7 k-mesh, bands at 94 k-points, spin-polarised): 11 s on 16 vCPUs (AMD EPYC).", "PBEsol+U single point with band energies (10 atoms, 7×7×7 k-mesh, bands at 30 k-points, spin-polarised): 19 s on 4 vCPUs (AMD EPYC).", "PBEsol+U DFPT permittivity and Born charges with their ground state (10 atoms, 6×6×6 k-mesh, further k-points of its own for the field's response, spin-polarised): 60 s on 16 vCPUs (AMD EPYC).", "phonopy, phonon spectrum and thermal properties from given force constants (10 atoms): 3 s on 4 vCPUs (Intel Xeon).", "phonopy, phonon density of states from given force constants (10 atoms): 2 s on 4 vCPUs (Intel Xeon).", "phonopy, phonon dispersion from given force constants (10 atoms): 2 s on 4 vCPUs (Intel Xeon).", "Together these used 20 vCPU-hours."]}}